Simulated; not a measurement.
{"formula": "Li3IrO4", "space_group": "C2/m", "property": "a calculation that gave no result", "of": {"calculation": "magnetocrystalline anisotropy", "settings": {"functional": "r2SCAN", "self-consistent": false}}, "method": {"name": "magnetocrystalline anisotropy, for the crystal as relaxed in r²SCAN", "program": "dft"}, "notes": ["The remaining notes are on the crystal's structure and ground state.", "With spin–orbit coupling a gap in r²SCAN is usually too narrow, so it needn't be nearer the real one than the gap without.", "The magnetic orders were compared without spin–orbit coupling, which is strong on Ir, and can change which is lowest.", "r²SCAN can choose the wrong magnetic order, or give one to a crystal that really has none."], "caution": "The crystal's structure or ground state is in some doubt; see the notes after the results.", "structure": {"cell": {"a": 9.665, "b": 3.058, "c": 4.986, "beta": 102.65}, "sites": [["Li", "2a", 0, 0, 0], ["Li", "4i", 0.2516, 0, 0.7712], ["Ir", "2d", 0, 0.5, 0.5], ["O", "4i", 0.1128, 0, 0.3917], ["O", "4i", 0.38, 0, 0.1434]], "relaxed_in": "r²SCAN", "starting_structure": "a calculated one from the Open Quantum Materials Database"}, "ground_state": {"method": "r²SCAN", "program": "dft", "energy_above_hull_meV_per_atom": 0, "magnetic_order": "antiferromagnetic"}, "notes_on_the_results": {"notes": ["The anisotropy is not settled, since second variation couldn't be solved, and self-consistent runs alone aren't made for an order of so low a symmetry. The finest k-mesh has 40 points, with a smearing of 0.05 eV.", "The remaining notes are on the crystal's structure and ground state.", "Without a U, the gap in r²SCAN of a compound with moments on an open d shell can be several times too narrow.", "By the formula's charges, its Ir has four 5d electrons, and in an octahedron spin–orbit coupling usually leaves such an ion with no moment (J = 0). So the real crystal may well have no moments on Ir, and no order of them. In our tests K₂OsBr₆ and Ba₂YIrO₆ kept their moments even with the coupling, though both are really non-magnetic (Warzanowski et al., doi:10.1103/PhysRevB.108.125120, 2023; and Hammerath et al., arXiv:1707.06027, 2017)."]}, "run_times": {"this_calculation": ["r²SCAN single point with force-theorem magnetic anisotropy, stopped by an error (32 atoms, 40 k-points, spin-polarised): 51 s on 16 vCPUs (Intel Xeon).", "r²SCAN single point (32 atoms, 40 k-points, spin-polarised): 37 s on 16 vCPUs (Intel Xeon).", "pymatgen, Ewald sums of magnetic dipoles: 1 s on 4 vCPUs (AMD EPYC).", "Together these used 24 vCPU-minutes."]}}